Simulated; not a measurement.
{"series": "Ions by the loss of Cl from HfCl2(OH)ₙ, in the gas", "what_changes": "the number of OH ligands, n", "about": "These values are gathered from the members' own records, and the series may have further members that aren't given here. A pair of members is compared in the methods that have both. The methods disagree on it if two put it in opposite orders, each by more than any stated margin, and it's otherwise too close to tell if one is within that margin. Signs are counted likewise. A percentage is null where the mean size is within the margin. Agreement between methods doesn't show that they're right.", "quantities": [{"quantity": "the threshold at 0 K of dissociative attachment, with the electron on what is lost, in eV", "methods_and_checks": ["A threshold is the least energy that an electron has to bring for the parts at rest, with no barrier or resonance calculated, and a negative one means that the step gives out energy. Single points in PySCF, in a triple-zeta basis with diffuse functions (quadruple zeta for CCSD(T)), on ωB97X-D3(BJ) structures, with a shared spin–orbit shift and, unless the value is vertical, zero-point energy. A member may never have been made. Each ion has the lowest form that any start reached. Other isomers weren't searched for, and may lie lower. Thresholds of attachment aren't checked against measurements."], "members": [{"member": "e⁻ + HfCl2 → HfCl + Cl⁻", "note": "In the reference determinant of CCSD(T), HfCl2 is a mixture of spins (⟨S²⟩ is 0.51, against 0.00 for a pure singlet), which makes CCSD(T) and B2GP-PLYP-D3(BJ) less sure. In the reference determinant of B2GP-PLYP-D3(BJ), HfCl is a mixture of spins (⟨S²⟩ is 0.90, against 0.75 for a pure doublet), which makes B2GP-PLYP-D3(BJ) less sure.", "ωB97M-V": 1.67, "PBE0-D3(BJ)": 1.73, "r²SCAN-D4": 1.83, "B2GP-PLYP-D3(BJ)": 1.73, "CCSD(T)": 1.63}, {"member": "e⁻ + HfCl2(OH) → HfCl(OH) + Cl⁻", "ωB97M-V": 1.45, "PBE0-D3(BJ)": 1.79, "r²SCAN-D4": 1.86, "B2GP-PLYP-D3(BJ)": 1.63, "CCSD(T)": 1.47}, {"member": "e⁻ + HfCl2(OH)2 → HfCl(OH)2 + Cl⁻", "ωB97M-V": 1.76, "PBE0-D3(BJ)": 1.74, "r²SCAN-D4": 1.74, "B2GP-PLYP-D3(BJ)": 1.83, "CCSD(T)": 1.77}], "agreement": {"margin": 0.05, "all methods": {"on_each_member's_sign": {"agree": 3, "disagree": 0}, "on_each_pair's_order": {"agree": 0, "disagree": 3}}, "PBE0-D3(BJ) against ωB97M-V": {"on_each_member's_sign": {"agree": 3, "disagree": 0}, "on_each_pair's_order": {"agree": 0, "disagree": 1, "too_close_to_tell": 2}, "mean_difference": 0.127, "mean_absolute_difference_as_percent_of_the_mean_size": 8.6, "mean_absolute_difference_in_changes_between_members_as_percent_of_their_mean_size": 116.1}, "r²SCAN-D4 against ωB97M-V": {"on_each_member's_sign": {"agree": 3, "disagree": 0}, "on_each_pair's_order": {"agree": 0, "disagree": 2, "too_close_to_tell": 1}, "mean_difference": 0.183, "mean_absolute_difference_as_percent_of_the_mean_size": 12.1, "mean_absolute_difference_in_changes_between_members_as_percent_of_their_mean_size": 138.7}, "B2GP-PLYP-D3(BJ) against ωB97M-V": {"on_each_member's_sign": {"agree": 3, "disagree": 0}, "on_each_pair's_order": {"agree": 3, "disagree": 0}, "mean_difference": 0.103, "mean_absolute_difference_as_percent_of_the_mean_size": 6.4, "mean_absolute_difference_in_changes_between_members_as_percent_of_their_mean_size": 38.7}, "CCSD(T) against ωB97M-V": {"on_each_member's_sign": {"agree": 3, "disagree": 0}, "on_each_pair's_order": {"agree": 3, "disagree": 0}, "mean_difference": -0.00333, "mean_absolute_difference_as_percent_of_the_mean_size": 1.4, "mean_absolute_difference_in_changes_between_members_as_percent_of_their_mean_size": 19.4}}}, {"quantity": "the threshold at 0 K of dissociative ionisation, in eV", "methods_and_checks": ["A threshold is the least energy that an electron has to bring for the parts at rest, with no barrier or resonance calculated, and a negative one means that the step gives out energy. Single points in PySCF, in a triple-zeta basis with diffuse functions (quadruple zeta for CCSD(T)), on ωB97X-D3(BJ) structures, with a shared spin–orbit shift and, unless the value is vertical, zero-point energy. A member may never have been made. Each ion has the lowest form that any start reached. Other isomers weren't searched for, and may lie lower. The check that follows covers only the members that are marked as within it. On 16 measured thresholds of dissociative ionisation (of halomethanes, three hydrides and three carbonyls), ωB97M-V is off by a mean of 0.25 eV (2.1%), which passes the limit of 3% that was set beforehand, as do its trends."], "members": [{"member": "e⁻ + HfCl2 → HfCl⁺ + Cl + 2 e⁻", "note": "In the reference determinant of CCSD(T), HfCl2 is a mixture of spins (⟨S²⟩ is 0.51, against 0.00 for a pure singlet), which makes CCSD(T) and B2GP-PLYP-D3(BJ) less sure. In ωB97M-V, HfCl⁺ is a mixture of spins (⟨S²⟩ is 0.39, against 0.00 for a pure singlet), and no energy is corrected for that.", "ωB97M-V": 12.24, "PBE0-D3(BJ)": 12.17, "r²SCAN-D4": 12.23, "B2GP-PLYP-D3(BJ)": 12.21, "CCSD(T)": 12.23}, {"member": "e⁻ + HfCl2(OH) → HfCl(OH)⁺ + Cl + 2 e⁻", "ωB97M-V": 12.22, "PBE0-D3(BJ)": 12.15, "r²SCAN-D4": 12.28, "B2GP-PLYP-D3(BJ)": 12.19, "CCSD(T)": 12.22}, {"member": "e⁻ + HfCl2(OH)2 → HfCl(OH)2⁺ + Cl + 2 e⁻", "ωB97M-V": 12.21, "PBE0-D3(BJ)": 12.14, "r²SCAN-D4": 12.23, "B2GP-PLYP-D3(BJ)": 12.22, "CCSD(T)": 12.21}], "agreement": {"margin": 0.05, "all methods": {"on_each_member's_sign": {"agree": 3, "disagree": 0}, "on_each_pair's_order": {"agree": 0, "disagree": 0, "too_close_to_tell": 3}}, "PBE0-D3(BJ) against ωB97M-V": {"on_each_member's_sign": {"agree": 3, "disagree": 0}, "on_each_pair's_order": {"agree": 0, "disagree": 0, "too_close_to_tell": 3}, "mean_difference": -0.07, "mean_absolute_difference_as_percent_of_the_mean_size": 0.6, "mean_absolute_difference_in_changes_between_members_as_percent_of_their_mean_size": null}, "r²SCAN-D4 against ωB97M-V": {"on_each_member's_sign": {"agree": 3, "disagree": 0}, "on_each_pair's_order": {"agree": 0, "disagree": 0, "too_close_to_tell": 3}, "mean_difference": 0.0233, "mean_absolute_difference_as_percent_of_the_mean_size": 0.2, "mean_absolute_difference_in_changes_between_members_as_percent_of_their_mean_size": null}, "B2GP-PLYP-D3(BJ) against ωB97M-V": {"on_each_member's_sign": {"agree": 3, "disagree": 0}, "on_each_pair's_order": {"agree": 0, "disagree": 0, "too_close_to_tell": 3}, "mean_difference": -0.0167, "mean_absolute_difference_as_percent_of_the_mean_size": 0.2, "mean_absolute_difference_in_changes_between_members_as_percent_of_their_mean_size": null}, "CCSD(T) against ωB97M-V": {"on_each_member's_sign": {"agree": 3, "disagree": 0}, "on_each_pair's_order": {"agree": 0, "disagree": 0, "too_close_to_tell": 3}, "mean_difference": -0.00333, "mean_absolute_difference_as_percent_of_the_mean_size": 0.0, "mean_absolute_difference_in_changes_between_members_as_percent_of_their_mean_size": null}}}, {"quantity": "the threshold at 0 K of dissociative attachment, with the electron on what remains, in eV", "methods_and_checks": ["A threshold is the least energy that an electron has to bring for the parts at rest, with no barrier or resonance calculated, and a negative one means that the step gives out energy. Single points in PySCF, in a triple-zeta basis with diffuse functions (quadruple zeta for CCSD(T)), on ωB97X-D3(BJ) structures, with a shared spin–orbit shift and, unless the value is vertical, zero-point energy. A member may never have been made. Each ion has the lowest form that any start reached. Other isomers weren't searched for, and may lie lower. Thresholds of attachment aren't checked against measurements."], "members": [{"member": "e⁻ + HfCl2 → HfCl⁻ + Cl", "note": "In the reference determinant of CCSD(T), HfCl2 is a mixture of spins (⟨S²⟩ is 0.51, against 0.00 for a pure singlet), which makes CCSD(T) and B2GP-PLYP-D3(BJ) less sure.", "ωB97M-V": 4.93, "PBE0-D3(BJ)": 4.74, "r²SCAN-D4": 4.8, "B2GP-PLYP-D3(BJ)": 4.88, "CCSD(T)": 4.78}, {"member": "e⁻ + HfCl2(OH) → HfCl(OH)⁻ + Cl", "ωB97M-V": 4.35, "PBE0-D3(BJ)": 4.46, "r²SCAN-D4": 4.66, "B2GP-PLYP-D3(BJ)": 4.39, "CCSD(T)": 4.27}, {"member": "e⁻ + HfCl2(OH)2 → HfCl(OH)2⁻ + Cl", "ωB97M-V": 4.61, "PBE0-D3(BJ)": 4.56, "r²SCAN-D4": 4.69, "B2GP-PLYP-D3(BJ)": 4.57, "CCSD(T)": 4.44}], "agreement": {"margin": 0.05, "all methods": {"on_each_member's_sign": {"agree": 3, "disagree": 0}, "on_each_pair's_order": {"agree": 2, "disagree": 0, "too_close_to_tell": 1}}, "PBE0-D3(BJ) against ωB97M-V": {"on_each_member's_sign": {"agree": 3, "disagree": 0}, "on_each_pair's_order": {"agree": 3, "disagree": 0}, "mean_difference": -0.0433, "mean_absolute_difference_as_percent_of_the_mean_size": 2.5, "mean_absolute_difference_in_changes_between_members_as_percent_of_their_mean_size": 51.7}, "r²SCAN-D4 against ωB97M-V": {"on_each_member's_sign": {"agree": 3, "disagree": 0}, "on_each_pair's_order": {"agree": 2, "disagree": 0, "too_close_to_tell": 1}, "mean_difference": 0.0867, "mean_absolute_difference_as_percent_of_the_mean_size": 3.7, "mean_absolute_difference_in_changes_between_members_as_percent_of_their_mean_size": 75.9}, "B2GP-PLYP-D3(BJ) against ωB97M-V": {"on_each_member's_sign": {"agree": 3, "disagree": 0}, "on_each_pair's_order": {"agree": 3, "disagree": 0}, "mean_difference": -0.0167, "mean_absolute_difference_as_percent_of_the_mean_size": 0.9, "mean_absolute_difference_in_changes_between_members_as_percent_of_their_mean_size": 15.5}, "CCSD(T) against ωB97M-V": {"on_each_member's_sign": {"agree": 3, "disagree": 0}, "on_each_pair's_order": {"agree": 3, "disagree": 0}, "mean_difference": -0.133, "mean_absolute_difference_as_percent_of_the_mean_size": 2.9, "mean_absolute_difference_in_changes_between_members_as_percent_of_their_mean_size": 15.5}}}]}